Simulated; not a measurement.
{"film": "amorphous In–Ga–Zn oxide (In:Ga:Zn = 10:1:1)", "defect": "one added H", "method": "Plane-wave PAW DFT in VASP 6.6.1, with the potentials In_d, Ga_d_GW, Zn, O and H, at 450 eV, in a periodic amorphous cell of about 72 metal atoms, made self-consistent at the one k-point (¼, ¼, ¼). Each run begins with a rough one in PBEsol, which in a charged cell gives a BRMIX warning, as it starts from neutral atoms. Every run is a single point at a structure that r²SCAN relaxed in our DFT code, in a cell that a learned potential had quenched. A defect's structure is a minimum from a search about one site. It needn't be the lowest there, nor its charge the stable one. The cell has one defect for about 100 O, and a uniform background cancels any charge. Its O are matched to the perfect film's by the least movement, which also names any vacant site, and a distance from the defect is from the nearest of that site and its H. r²SCAN and LAK are meta-GGAs, and HSE06 is a screened hybrid. A quadrupole coupling, as NMR sees it, is C_Q = eQV_zz/h, where V_zz is the largest principal value in size of the electric field gradient at the nucleus, with the atoms at rest and no spin. η is that tensor's asymmetry, from 0 to 1, and near 1 the sign of C_Q means little. Q is 2.85783 for ²H, −25.58 for ¹⁷O, 772 for ¹¹⁵In, 107 for ⁷¹Ga and 122 for ⁶⁷Zn, in mb (Pyykkö, Mol. Phys. 116, 1328, 2018), the last good to 8%. The cores are frozen, so their polarisation is left out. The atoms described are any H, any hydroxyl's O, the nearest metal to any H on metal and, where electrons are trapped, the nearby metal or pair of metals whose spheres gain most s electrons in r²SCAN. Beside an H, those must also match the metals that hold the electrons in our DFT code. If that leaves no O or no metal, the most changed one is added, which is that within 4 Å whose 1s level the defect moves most, up or down. In, Ga and Zn count as bonded to O within 2.65, 2.35 and 2.5 Å, and to H within 2.45, 2.2 and 2.25, and H to O within 1.3.", "film's_making": "The film is modelled by 7 cubic, periodic and stoichiometric cells of 177 atoms, with no surface and no hydrogen of their own. A learned potential cooled each from a melt, at 30 K/ps from 1,900 to 700 K, at no pressure. Most compositions were cooled more slowly, but those like this one then tend to crystallise. 1 more of this film's cells was dropped for beginning to crystallise. r²SCAN relaxed the cells to zero pressure, though a cube keeps a shear stress of about 1 GPa, and aged them: it put a vacancy (neutral, and +2) or a proton at each O, or a hydride beside each metal atom, relaxed, undid that and relaxed again, and kept any form that was over 0.04 eV lower with no O–O or metal–metal bond. A wider search can still find lower ones. A sputtered or ALD film isn't made so, and its structure may differ.", "known_errors": "Against PySCF's r²SCAN with all electrons in 11 small molecules, the gradients at In, Ga and Zn were on average 10 to 12% too small with the usual potentials, and 2 to 4% with semicore ones, which free the next s and p shells. With either they were about 4% too small at O, and 3% too large at H. In four cells of amorphous InGaZnO₄, semicore potentials raised In's by 10%, Ga's by 9% and Zn's by 4%. No value here is corrected for that. In five defects' cells with the usual potentials, a cutoff of 600 eV or four k-points moved an element's in r²SCAN by under 1% on average. No larger cell was tried, and no second code has repeated a film.", "lab_check": "Against seven measured couplings of Zn, Ga and O in crystalline oxides and hydroxides, r²SCAN's median miss was 20%, which misses our bar of 15%, LAK's 20% and HSE06's 18%. r²SCAN's were 20 to 26% too small at three Ga, 43% at the one Zn, and up to 17% too large at three O. With semicore potentials, which we tried afterwards, its median miss was 18%. We found none at In or H, or in a film.", "series": "Quadrupole couplings: added H atoms in amorphous In–Ga–Zn oxide (In:Ga:Zn = 10:1:1)", "cell": {"name": "cell 2, site 94", "atoms_with_no_defect": "In60 Ga6 Zn6 O105", "side_Å": 13.31, "film's_density_g/cm³": 6.57}, "charge": "−1", "hydrogen_is": "H on metal", "atoms_within_4_Å_of_the_defect_or_described_below,_by_their_numbers_in_this_cell,_xyz_in_Å": "H 177: 0.00 0.00 0.00; In 16: 0.39 -1.06 1.48; In 30: 0.48 1.76 -1.30; In 13: 0.13 -1.71 -1.76; O 94: -0.26 0.19 -2.51; O 159: 2.46 -0.87 1.05; O 138: 0.01 -2.85 0.03; O 173: 0.27 2.81 0.55; O 146: -1.69 -1.70 1.92; O 109: 0.42 0.34 3.11; O 72: 2.62 1.48 -1.18; In 31: 0.67 2.25 2.48; O 168: 2.25 -1.77 -1.92; O 161: -2.14 -2.05 -1.88; In 54: 3.48 -0.43 -0.74; O 86: -1.40 2.85 -1.68; In 2: -2.13 -3.10 0.12; O 150: -3.34 0.81 -1.76; O 140: 0.80 -2.56 2.87; O 106: 2.83 1.84 2.11", "about_this_form": ["This form came from a search for H on metal, which usually isn't the lowest at this charge: in r²SCAN a hydroxyl beside a metal–metal bond is often lower.", "The film doesn't go back once this defect is undone, so its changes include a lasting rearrangement."], "nuclei": [{"nucleus": "²H of atom 177", "is": "an H on metal", "neighbours_(and_how_many_O_each_metal_has)": "In at 1.86 Å (5 O), In at 2.24 Å (5 O); nearest O at 2.53 and 2.82 Å", "C_Q_MHz": {"r²SCAN": 0.046, "LAK": 0.048, "HSE06": 0.047}, "η": {"r²SCAN": 0.2, "LAK": 0.21, "HSE06": 0.2}}, {"nucleus": "¹⁷O of atom 86", "is": "the most changed O within 4 Å", "neighbours_(and_how_many_O_each_metal_has)": "Ga at 1.88 Å (4 O), In at 2.19 Å (6 O), In at 2.21 Å (5 O), In at 2.43 Å (5 O)", "from_the_defect_Å": 3.59, "in_the_perfect_film": "Ga at 1.89 Å (4 O), In at 2.27 Å (5 O), In at 2.28 Å (5 O), In at 2.29 Å (5 O)", "moved_from_there_Å": 0.51, "in_the_perfect_film_in_r²SCAN": {"C_Q_MHz": -2.03, "η": 0.51}, "C_Q_MHz": {"r²SCAN": -3.36, "LAK": -3.24, "HSE06": -3.45}, "η": {"r²SCAN": 0.58, "LAK": 0.59, "HSE06": 0.58}}, {"nucleus": "¹¹⁵In of atom 16", "is": "the nearest metal to an H on metal", "neighbours": "O at 2.09, 2.12, 2.15, 2.23 and 2.34 Å; H at 1.86 Å; nearest metal In at 3.19 Å", "from_the_defect_Å": 1.86, "in_the_perfect_film": "O at 2.10, 2.13, 2.16, 2.16, 2.22 and 2.32 Å; nearest metal In at 3.20 Å", "moved_from_there_Å": 0.12, "in_the_perfect_film_in_r²SCAN": {"C_Q_MHz": 136, "η": 0.63}, "C_Q_MHz": {"r²SCAN": -195, "LAK": -195, "HSE06": -202}, "η": {"r²SCAN": 0.75, "LAK": 0.75, "HSE06": 0.77}}], "other_atoms_within_4_Å": {"columns": "the atom (and its neighbours), its distance from the defect in Å, C_Q in MHz in the perfect film in r²SCAN, the same here in r²SCAN, LAK and HSE06, and η here in r²SCAN", "rows": ["In 30 (5 O and 1 H, was 5 O) 2.24 132 174 174 184 0.55", "In 13 (5 O, was 6 O) 2.46 -162 -117 -118 -124 0.33", "O 94 (In3) 2.53 5.32 5.52 5.12 5.79 0.26", "O 159 (In3) 2.82 5.24 5.32 4.89 5.61 0.19", "O 138 (In4) 2.85 2.40 2.66 2.54 2.80 0.74", "O 173 (In3) 2.87 6.15 5.68 5.25 5.97 0.37", "O 146 (In4) 3.07 2.36 -2.09 1.89 -2.24 0.95", "O 109 (In3) 3.16 5.13 4.54 4.07 4.88 0.30", "O 72 (In4) 3.23 1.74 1.83 1.67 1.99 0.81", "In 31 (5 O) 3.41 228 248 246 263 0.67", "O 168 (In4) 3.45 -1.03 1.06 1.01 1.12 0.39", "O 161 (In4) 3.51 3.47 3.12 2.94 3.26 0.29", "In 54 (6 O) 3.59 79 -56 -56 -60 0.95", "In 2 (6 O) 3.76 -153 -145 -144 -152 0.56", "O 150 (In2Ga) 3.86 5.51 5.61 5.18 5.89 0.63", "O 140 (In3) 3.93 4.55 3.98 3.66 4.23 0.21", "O 106 (In4) 3.98 -2.86 -3.11 -3.03 -3.17 0.31"]}, "run_times": ["r²SCAN ground state, with core levels and field gradients, in VASP, 2 runs (177 to 178 atoms): 630 to 679 s each on 16 vCPUs (AMD EPYC, Intel Xeon).", "LAK ground state, with core levels and field gradients, in VASP (178 atoms): 845 s on 16 vCPUs (Intel Xeon).", "HSE06 ground state, with core levels and field gradients, in VASP (178 atoms): 3,464 s on 16 vCPUs (AMD EPYC)."]}